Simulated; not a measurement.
{"formula": "NiNbO4", "space_group": "I4_1md", "property": "band gap", "method": {"name": "HSE06, without phonons or spin–orbit coupling", "program": "dft", "known_error": "In our tests on 44 magnetic insulators of 3d metals, HSE06 missed the measured gap, mostly an edge of absorption, by 0.7 eV on average, and was usually too wide."}, "notes": ["Coordinates of k are in the reciprocal axes of the conventional cell.", "The remaining notes are on the crystal's structure and ground state.", "r²SCAN+U can choose the wrong magnetic order, or give one to a crystal that really has none."], "caution": "The crystal's structure or ground state is in some doubt; see the notes after the results.", "values": {"band_gap_eV": 2.15, "gap_type": "direct", "valence_top_at": "zone-boundary point k = (0.5, 0, 0.5)", "conduction_bottom_at": "zone-boundary point k = (0.5, 0, 0.5)", "least_direct_gap_eV": 2.15, "sizes_of_the_largest_moments_within_atomic_spheres_μB": {"Ni": 1.04}}, "structure": {"cell": {"a": 6.622, "c": 5.869}, "sites": [["Ni", "4a", 0, 0, 0], ["Nb", "4a", 0, 0, 0.4952], ["O", "8b", 0, 0.1899, 0.2461], ["O", "8b", 0, 0.1967, 0.7572]], "relaxed_in": "r²SCAN+U (U = 2.4 eV on Ni)", "starting_structure": "a calculated one from the Alexandria database"}, "ground_state": {"method": "r²SCAN+U", "program": "dft", "energy_above_hull_meV_per_atom": 110, "band_gap_eV": 0.85, "magnetic_order": "ferromagnetic"}, "notes_on_the_results": {"notes": ["Both edges belong to the majority spin.", "The remaining notes are on the crystal's structure and ground state.", "Another structure of this formula, one built by analogy with a form of FeNbO₄, in space group C2/m, lies 5 meV per atom below the crystal."]}, "run_times": {"this_property": ["HSE06 single point with band energies (12 atoms, 4×4×4 k-mesh, bands at 3 k-points, spin-polarised): 52 s on 16 vCPUs (AMD EPYC)."]}}